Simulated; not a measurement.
{"subject": "Diffusion of Cu in place of Ni, with one Ni vacancy, along the Σ9 (221)[1-10] symmetric tilt boundary of NiAl (CsCl type)", "series": ["Vacancies, alone or with a guest, diffusing along the Σ9 (221)[1-10] symmetric tilt boundary of NiAl (CsCl type), in which the moving element changes", "Diffusion of Cu in place of Ni, with one Ni vacancy, along grain boundaries of NiAl (CsCl type), in which the boundary changes"], "method": "Plane-wave PAW r²SCAN, at a cutoff of 480 eV, with no spin–orbit coupling, zero-point energy, tunnelling or entropy. The periodic cell has 168 sites and one defect, 8.6 Å from its images. Its size is fixed, as are the atoms at its second boundary, 13.9 Å away. The perfect crystal's cell has 128 sites, and meshes that are about as dense. A learned potential proposed the defect's forms and the hops between them, some of several atoms at once, within about 4.5 Å of the boundary. An optimiser of ours then relaxed on r²SCAN's forces the forms that might be lowest, and the forms and saddles of the lowest routes, aiming at 0.03 eV/Å, on 5 k-points and with a Gaussian smearing of 0.25 eV. Those runs had no spin. It passed by those of the host's hops that the potential, corrected by the case's DFT results, put about 0.3 eV or more under their route's top. Hops in which atoms pass from site to site in a ring round the cell, or that take an antisite about half its width from the rest of the defect, were left out. Each relaxed hop was traced from end to end, in steps that move no atom by more than about 1 Å, so a short one may have no points but its ends and its top. No frequencies were calculated. Each energy is a single point on 30 k-points, with a search for lower electronic states, extrapolated from a smearing of 0.15 eV. There the program solves a few k-points and interpolates to the rest, and the search's trials take a coarser mesh. The other methods are such single points on r²SCAN's deciding structures, on 30 k-points, scaled to their own volume of NiAl: PBEsol (360 eV, lengths × 0.9993) and RPBE (360 eV, lengths × 1.0186). Lengths, charges and moments are r²SCAN's. A route is a chain of hops that carries Cu on without end, at least partly along the named direction, and its migration barrier is its highest point over that defect's lowest form. A guest and its vacancy or extra atom travel together, within about half the cell's width, so routes on which they part are left out. Of the host's atoms only Ni was sent from site to site, so forms and routes with antisites weren't sought, though any that turned up count. They could raise or lower the barrier. Each migration barrier counts from the lowest state in its own cell, so where the boundary binds the mover it can have a higher one than the crystal and still carry more.", "known_errors": "In random cases without a gap, a second search, twice as hard and on another potential, changed the easiest direction's value by 0.03 eV on average (2% of the mean value), and by over 0.1 eV in 4 of 32, and the other direction's by 0.02 eV on average (1% of the mean value), and by over 0.1 eV in 3 of 32. In tests, mostly of metals' grain boundaries, a new search in a cell of about twice the area changed the easiest direction's value by 0.15 eV on average (8% of the mean value), and by over 0.1 eV in 7 of 12, and the other direction's by 0.13 eV on average (6% of the mean value), and by over 0.1 eV in 3 of 11. One ordered boundary or interface at 0 K isn't a real one, which is more disordered and has many routes. ", "lab_check": "Too few measurements could be compared to pass or fail our migration barriers in conducting compounds. The mean error of r²SCAN was 1.56 eV for 3 loosely measured activation energies of guests in films of TiN (205% of their size, with all of ours too high). Such measurements disagree widely, and a film may have open gaps between its grains.", "clean_boundary": {"method": "r²SCAN", "crystal": "CsCl type", "sigma": 9, "disorientation_deg": 38.94, "energy_J_m2": 1.198, "excess_volume_A": 0.5, "roomiest_hole_radius_A": 2.11, "roomiest_hole_radius_in_the_bulk_A": 1.6, "repeat_in_coincidence_cells": 1, "found_by": "A search of 5,180 trials on interatomic potentials, ranked by the learned PET-MAD, varied the grains' slide, the boundary's number of atoms and its repeat, at the crystal's composition. r²SCAN relaxed the lowest candidates, and this is the lowest of those that ended soundly, or the simplest that ties with it. Another form lies within 3% of its energy."}, "doubts": ["At the boundary a lone Ni vacancy's lowest route passes through antisites in r²SCAN. Those weren't sought systematically beside the guest, so the guest's barrier may be too high, and its values don't compare with that vacancy's.", "Some of these results are doubtful; see the notes after them."], "in_the_perfect_crystal": [{"defect": "Cu in place of Ni, with one Ni vacancy", "searched": {"PET-MAD": {"starts": 20, "forms": 4, "paths": 13}, "r²SCAN": {"forms": 4, "paths": 2}}, "forms": [{"form": "A", "Cu": {"neighbours_A": {"Al": [2.5, 2.5, 2.5, 2.52, 2.52, 2.52, 2.53, 2.55], "Ni": [2.85, 2.85, 2.85, 2.89, 2.89, 2.89]}, "next_atom_beyond_those_A": 4.03, "Voronoi_volume_A3": 12.2, "from_the_nearest_Ni_site_A": 0.03, "Bader_charge_e": -1.44}, "emptiest_Ni_site_before_it_was_emptied": {"neighbours_A": {"Al": [2.48, 2.48, 2.48, 2.48, 2.48, 2.48, 2.48, 2.48], "Ni": [2.86, 2.86, 2.86, 2.86, 2.86, 2.86]}, "next_atom_beyond_those_A": 4.05, "Voronoi_volume_A3": 11.7}, "nearest_atom_to_that_site_now_A": 2.38, "Cu_to_that_A": 4.93, "over_the_lowest_form_eV": {"r²SCAN": 0.0}}, {"form": "B", "Cu": {"neighbours_A": {"Al": [2.5, 2.51, 2.52, 2.52, 2.52, 2.52, 2.53, 2.53], "Ni": [2.85, 2.85, 2.86, 2.86, 2.89, 2.89]}, "next_atom_beyond_those_A": 4.02, "Voronoi_volume_A3": 12.1, "from_the_nearest_Ni_site_A": 0.03, "Bader_charge_e": -1.38}, "emptiest_Ni_site_before_it_was_emptied": {"neighbours_A": {"Al": [2.48, 2.48, 2.48, 2.48, 2.48, 2.48, 2.48, 2.48], "Ni": [2.86, 2.86, 2.86, 2.86, 2.86, 2.86]}, "next_atom_beyond_those_A": 4.05, "Voronoi_volume_A3": 11.7}, "nearest_atom_to_that_site_now_A": 2.4, "Cu_to_that_A": 4.02, "over_the_lowest_form_eV": {"r²SCAN": 0.0}}, {"form": "C", "Cu": {"neighbours_A": {"Al": [2.51, 2.51, 2.51, 2.51, 2.51, 2.51, 2.51, 2.51], "Ni": [2.83, 2.83, 2.88, 2.88, 2.88, 2.88]}, "next_atom_beyond_those_A": 4.05, "Voronoi_volume_A3": 12.1, "from_the_nearest_Ni_site_A": 0.0, "Bader_charge_e": -1.45}, "emptiest_Ni_site_before_it_was_emptied": {"neighbours_A": {"Al": [2.48, 2.48, 2.48, 2.48, 2.48, 2.48, 2.48, 2.48], "Ni": [2.86, 2.86, 2.86, 2.86, 2.86, 2.86]}, "next_atom_beyond_those_A": 4.05, "Voronoi_volume_A3": 11.7}, "nearest_atom_to_that_site_now_A": 2.42, "Cu_to_that_A": 5.73, "over_the_lowest_form_eV": {"r²SCAN": 0.05}}, {"form": "D", "Cu": {"neighbours_A": {"Al": [2.5, 2.5, 2.5, 2.5, 2.52, 2.52, 2.52, 2.52], "Ni": [2.82, 2.85, 2.85, 2.85, 2.85]}, "next_atom_beyond_those_A": 4.03, "Voronoi_volume_A3": 12.2, "from_the_nearest_Ni_site_A": 0.03, "Bader_charge_e": -1.69}, "emptiest_Ni_site_before_it_was_emptied": {"neighbours_A": {"Al": [2.48, 2.48, 2.48, 2.48, 2.48, 2.48, 2.48, 2.48], "Ni": [2.86, 2.86, 2.86, 2.86, 2.86, 2.86]}, "next_atom_beyond_those_A": 4.05, "Voronoi_volume_A3": 11.7}, "nearest_atom_to_that_site_now_A": 2.43, "Cu_to_that_A": 2.9, "over_the_lowest_form_eV": {"r²SCAN": 0.08}}], "main_hops": [{"hop": 1, "between_forms": ["D", "D"], "atoms_that_move_A": [["Cu", 2.93]], "Cu_at_the_top": {"neighbours_A": {"Al": [2.27, 2.28, 2.29, 2.3]}, "next_atom_beyond_those_A": 3.16, "Voronoi_volume_A3": 15.7}, "top_over_its_two_ends_eV": {"r²SCAN": [2.32, 2.32]}, "top_over_the_lowest_form_eV": {"r²SCAN": 2.4}}, {"hop": 2, "between_forms": ["B", "D"], "atoms_that_move_A": [["Ni", 2.95]], "Ni_at_the_top": {"neighbours_A": {"Al": [2.2, 2.23, 2.27, 2.32]}, "next_atom_beyond_those_A": 3.03, "Voronoi_volume_A3": 15.3}, "top_over_its_two_ends_eV": {"r²SCAN": [2.82, 2.74]}, "top_over_the_lowest_form_eV": {"r²SCAN": 2.82}}], "lowest_route_in_any_direction": {"hops_in_a_repeat": 5, "repeat_A": 2.86, "highest_hop": 2, "migration_barrier_eV": {"r²SCAN": 2.82, "PBEsol": 2.67, "RPBE": 2.41}}}], "at_the_boundary": [{"defect": "Cu in place of Ni, with one Ni vacancy", "searched": {"PET-MAD": {"starts": 112, "forms": 131, "paths": 569}, "r²SCAN": {"forms": 28, "paths": 18, "further_tops_looked_at": 5}}, "forms": [{"form": "A", "Cu": {"height_A": 1.7, "neighbours_A": {"Ni": [2.44, 2.52, 2.52, 3.13], "Al": [2.5, 2.51, 2.51, 2.55, 2.55, 2.63, 2.96]}, "next_atom_beyond_those_A": 3.54, "Voronoi_volume_A3": 13.5, "from_the_nearest_Ni_site_A": 0.33, "Bader_charge_e": -1.28}, "emptiest_Ni_site_before_it_was_emptied": {"height_A": 3.7, "neighbours_A": {"Ni": [2.4, 2.78, 2.78, 2.89, 2.9, 3.09, 3.09], "Al": [2.41, 2.43, 2.46, 2.46, 2.5, 2.5, 2.52]}, "next_atom_beyond_those_A": 3.97, "Voronoi_volume_A3": 11.6}, "nearest_atom_to_that_site_now_A": 2.07, "Cu_to_that_A": 2.07, "over_the_lowest_form_eV": {"r²SCAN": 0.0}}, {"form": "B", "Cu": {"height_A": 1.42, "neighbours_A": {"Ni": [2.4, 2.46, 2.56, 2.58, 2.78], "Al": [2.42, 2.44, 2.44, 2.66, 2.67, 2.69, 2.87]}, "next_atom_beyond_those_A": 3.87, "Voronoi_volume_A3": 11.8, "from_the_nearest_Ni_site_A": 0.04, "Bader_charge_e": -1.21}, "emptiest_Ni_site_before_it_was_emptied": {"height_A": 3.7, "neighbours_A": {"Ni": [2.4, 2.78, 2.78, 2.89, 2.9, 3.09, 3.09], "Al": [2.41, 2.43, 2.46, 2.46, 2.5, 2.5, 2.52]}, "next_atom_beyond_those_A": 3.97, "Voronoi_volume_A3": 11.6}, "nearest_atom_to_that_site_now_A": 2.18, "Cu_to_that_A": 4.69, "over_the_lowest_form_eV": {"r²SCAN": 0.09}}, {"form": "C", "Cu": {"height_A": 1.45, "neighbours_A": {"Al": [2.42, 2.51, 2.54, 2.54, 2.71, 2.71, 2.73], "Ni": [2.48, 2.58, 2.58]}, "next_atom_beyond_those_A": 3.67, "Voronoi_volume_A3": 13.8, "from_the_nearest_Ni_site_A": 0.17, "Bader_charge_e": -1.34}, "emptiest_Ni_site_before_it_was_emptied": {"height_A": 3.66, "neighbours_A": {"Al": [2.37, 2.43, 2.49, 2.49, 2.49, 2.5, 2.5], "Ni": [2.43]}, "next_atom_beyond_those_A": 2.76, "Voronoi_volume_A3": 11.7}, "nearest_atom_to_that_site_now_A": 2.17, "Cu_to_that_A": 2.26, "over_the_lowest_form_eV": {"r²SCAN": 0.16}}, {"form": "D", "Cu": {"height_A": 1.32, "neighbours_A": {"Al": [2.4, 2.44, 2.61, 2.63, 2.63, 2.66, 2.85], "Ni": [2.41, 2.51, 2.6, 2.61]}, "next_atom_beyond_those_A": 3.71, "Voronoi_volume_A3": 12.5, "from_the_nearest_Ni_site_A": 0.06, "Bader_charge_e": -1.37}, "emptiest_Ni_site_before_it_was_emptied": {"height_A": 3.66, "neighbours_A": {"Al": [2.37, 2.43, 2.49, 2.49, 2.49, 2.5, 2.5], "Ni": [2.43]}, "next_atom_beyond_those_A": 2.76, "Voronoi_volume_A3": 11.7}, "nearest_atom_to_that_site_now_A": 2.17, "Cu_to_that_A": 4.71, "over_the_lowest_form_eV": {"r²SCAN": 0.2}}, {"form": "E", "Cu": {"height_A": 1.3, "neighbours_A": {"Al": [2.4, 2.42, 2.61, 2.62, 2.63, 2.68, 2.82], "Ni": [2.43, 2.53, 2.6, 2.63]}, "next_atom_beyond_those_A": 3.71, "Voronoi_volume_A3": 12.6, "from_the_nearest_Ni_site_A": 0.03, "Bader_charge_e": -1.38}, "emptiest_Ni_site_before_it_was_emptied": {"height_A": 1.56, "neighbours_A": {"Al": [2.39, 2.39, 2.43, 2.46, 2.55, 2.62, 2.76, 2.76], "Ni": [2.59, 2.59, 2.69, 3.09, 3.09]}, "next_atom_beyond_those_A": 4.03, "Voronoi_volume_A3": 12.2}, "nearest_atom_to_that_site_now_A": 2.26, "Cu_to_that_A": 4.17, "over_the_lowest_form_eV": {"r²SCAN": 0.76}}, {"form": "F", "Cu": {"height_A": 1.04, "neighbours_A": {"Al": [2.33, 2.37, 2.38, 2.43, 2.44, 2.7], "Ni": [2.59, 2.6, 2.61, 2.63]}, "next_atom_beyond_those_A": 3.41, "Voronoi_volume_A3": 12.3, "from_the_nearest_Ni_site_A": 2.65, "Bader_charge_e": -1.45}, "emptiest_Ni_site_before_it_was_emptied": {"height_A": 3.66, "neighbours_A": {"Al": [2.37, 2.43, 2.49, 2.49, 2.49, 2.5, 2.5], "Ni": [2.43]}, "next_atom_beyond_those_A": 2.76, "Voronoi_volume_A3": 11.7}, "nearest_atom_to_that_site_now_A": 2.22, "Cu_to_that_A": 4.01, "over_the_lowest_form_eV": {"r²SCAN": 1.66}}, {"form": "G", "Cu": {"height_A": 1.31, "neighbours_A": {"Al": [2.42, 2.46, 2.64, 2.65, 2.67, 2.81, 2.87], "Ni": [2.45, 2.53, 2.56, 2.58, 2.61]}, "next_atom_beyond_those_A": 3.78, "Voronoi_volume_A3": 12.5, "from_the_nearest_Ni_site_A": 0.1, "Bader_charge_e": -0.93}, "emptiest_Ni_site_before_it_was_emptied": {"height_A": 1.56, "neighbours_A": {"Al": [2.39, 2.39, 2.43, 2.46, 2.55, 2.62, 2.76, 2.76], "Ni": [2.59, 2.59, 2.69, 3.09, 3.09]}, "next_atom_beyond_those_A": 4.03, "Voronoi_volume_A3": 12.2}, "nearest_atom_to_that_site_now_A": 2.19, "Cu_to_that_A": 4.15, "host_atoms_well_off_their_sites": 1, "over_the_lowest_form_eV": {"r²SCAN": 2.05}}, {"form": "H", "Cu": {"height_A": 0.98, "neighbours_A": {"Al": [2.33, 2.37, 2.37, 2.46, 2.46, 2.59], "Ni": [2.6, 2.63, 2.66]}, "next_atom_beyond_those_A": 3.38, "Voronoi_volume_A3": 13.1, "from_the_nearest_Ni_site_A": 2.6, "Bader_charge_e": -1.61}, "emptiest_Ni_site_before_it_was_emptied": {"height_A": 1.56, "neighbours_A": {"Al": [2.39, 2.39, 2.43, 2.46, 2.55, 2.62, 2.76, 2.76], "Ni": [2.59, 2.59, 2.69, 3.09, 3.09]}, "next_atom_beyond_those_A": 4.03, "Voronoi_volume_A3": 12.2}, "nearest_atom_to_that_site_now_A": 2.25, "Cu_to_that_A": 2.6, "over_the_lowest_form_eV": {"r²SCAN": 2.19}}], "main_hops": [{"hop": 1, "between_forms": ["D", "F"], "atoms_that_move_A": [["Cu", 2.68]], "Cu_at_the_top": {"height_A": 1.25, "neighbours_A": {"Al": [2.26, 2.27, 2.34, 2.68], "Ni": [2.41, 2.6, 2.73]}, "next_atom_beyond_those_A": 2.9, "Voronoi_volume_A3": 13.8, "Bader_charge_e": -1.2}, "top_over_its_two_ends_eV": {"r²SCAN": [1.82, 0.37]}, "top_over_the_lowest_form_eV": {"r²SCAN": 2.03}}, {"hop": 2, "between_forms": ["C", "D"], "atoms_that_move_A": [["Ni", 2.79], ["Ni", 2.78]], "Ni_at_the_top": {"height_A": 4.03, "neighbours_A": {"Al": [2.23, 2.26, 2.26]}, "next_atom_beyond_those_A": 2.6, "Voronoi_volume_A3": 14.5, "Bader_charge_e": -1.48}, "top_over_its_two_ends_eV": {"r²SCAN": [2.03, 1.98]}, "top_over_the_lowest_form_eV": {"r²SCAN": 2.19}}, {"hop": 3, "between_forms": ["E", "H"], "atoms_that_move_A": [["Cu", 2.73]], "Cu_at_the_top": {"height_A": 1.15, "neighbours_A": {"Al": [2.24, 2.26, 2.34, 2.69], "Ni": [2.43, 2.69, 2.69]}, "next_atom_beyond_those_A": 3.04, "Voronoi_volume_A3": 14.4, "Bader_charge_e": -1.36}, "top_over_its_two_ends_eV": {"r²SCAN": [1.82, 0.39]}, "top_over_the_lowest_form_eV": {"r²SCAN": 2.58}}, {"hop": 4, "between_forms": ["one that isn't listed", "one that isn't listed"], "atoms_that_move_A": [["Ni", 2.31], ["Al", 2.22]], "Ni_at_the_top": {"height_A": 0.84, "neighbours_A": {"Al": [2.3, 2.35, 2.38, 2.39, 2.41, 2.5], "Cu": [2.52], "Ni": [2.7, 2.76, 2.77]}, "next_atom_beyond_those_A": 3.4, "Voronoi_volume_A3": 11.9, "Bader_charge_e": -2.01}, "top_over_the_lowest_form_eV": {"r²SCAN": 2.64}}, {"hop": 5, "between_forms": ["one that isn't listed", "one that isn't listed"], "atoms_that_move_A": [["Ni", 2.86]], "Ni_at_the_top": {"height_A": 0.18, "neighbours_A": {"Al": [2.23, 2.26, 2.26, 2.35]}, "next_atom_beyond_those_A": 2.86, "Voronoi_volume_A3": 14.0, "Bader_charge_e": -1.84}, "top_over_the_lowest_form_eV": {"r²SCAN": 2.68}}, {"hop": 6, "between_forms": ["E", "G"], "atoms_that_move_A": [["Ni", 2.73]], "Ni_at_the_top": {"height_A": 1.17, "neighbours_A": {"Al": [2.21, 2.24, 2.3, 2.63], "Ni": [2.44, 2.62], "Cu": [2.72]}, "next_atom_beyond_those_A": 3.01, "Voronoi_volume_A3": 13.7, "Bader_charge_e": -1.71}, "top_over_its_two_ends_eV": {"r²SCAN": [1.98, 0.68]}, "top_over_the_lowest_form_eV": {"r²SCAN": 2.74}}], "lowest_route_along_[1-10]": {"hops_in_a_repeat": 6, "repeat_A": {"[1-10]": 4.05, "[11-4]": 0.0}, "highest_hop": 2, "migration_barrier_eV": {"r²SCAN": 2.19, "PBEsol": 2.1, "RPBE": 1.9}}, "lowest_route_along_[11-4]": {"hops_in_a_repeat": 22, "repeat_A": {"[1-10]": 2.02, "[11-4]": 6.08}, "highest_hop": 6, "migration_barrier_eV": {"r²SCAN": 2.74, "PBEsol": 2.66, "RPBE": 2.38}}}], "result": {"in the perfect crystal": {"migration_barrier_eV": {"r²SCAN": 2.82, "PBEsol": 2.67, "RPBE": 2.41}}, "along [1-10]": {"migration_barrier_eV": {"r²SCAN": 2.19, "PBEsol": 2.1, "RPBE": 1.9}}, "along [11-4]": {"migration_barrier_eV": {"r²SCAN": 2.74, "PBEsol": 2.66, "RPBE": 2.38}}, "segregation_energy_eV_negative_if_bound": {"r²SCAN": -0.57, "PBEsol": -0.56, "RPBE": -0.53}, "easiest_top_over_the_lowest_state_in_the_perfect_crystal_eV": {"r²SCAN": 1.62, "PBEsol": 1.54, "RPBE": 1.36}, "easiest_direction_less_the_perfect_crystal_eV": {"r²SCAN": -0.63, "PBEsol": -0.57, "RPBE": -0.51}, "agreement": "The methods agree on the sign. In r²SCAN, PBEsol and RPBE the migration barrier is lower along the boundary. They span 0.12 eV, or 19% of the largest.", "with_the_segregation_energy_counted": {"about": "That difference plus the segregation energy is the change in the activation energy of the flux that this defect carries, while it's dilute and in equilibrium with the perfect crystal. A strongly bound one soon fills its sites, and then gains less. Another defect may carry more.", "easiest_direction_less_the_perfect_crystal_eV": {"r²SCAN": -1.21, "PBEsol": -1.13, "RPBE": -1.04}, "agreement": "The methods agree on the sign. In r²SCAN, PBEsol and RPBE that flux has a lower activation energy along the boundary. They span 0.17 eV, or 14% of the largest."}, "log10_rates": {"about": "The common logarithm of (kT/h) exp(−E/kT), per second, with that migration barrier as E. The prefactor is assumed, and entropies and correlation are left out, so it may be off by a few powers of ten. It's for a defect that is already there.", "at_100_C": {"easiest direction": {"r²SCAN": -16.7, "PBEsol": -15.5, "RPBE": -12.8, "spread": 3.9}, "perfect crystal": {"r²SCAN": -25.2, "PBEsol": -23.2, "RPBE": -19.7, "spread": 5.5}}, "at_400_C": {"easiest direction": {"r²SCAN": -3.2, "PBEsol": -2.6, "RPBE": -1.1, "spread": 2.1}, "perfect crystal": {"r²SCAN": -8.0, "PBEsol": -6.8, "RPBE": -4.9, "spread": 3.1}}}}, "structures": {"of": "Cu in place of Ni, with one Ni vacancy, at the boundary, relaxed in r²SCAN", "cell_A": [[6.075, 6.075, 0.0], [-6.075, 6.075, 0.0], [0.0, 0.0, 27.7289]], "boundary_at_z_A": 13.86, "symbols": "Al Al Al Al Al Al Al Al Al Ni Ni Ni Ni Ni Ni Ni Ni Ni Ni Ni Ni Al Al Al Al Al Al Al Al Al Al Al Al Al Al Al Al Al Al Al Al Al Al Al Al Al Al Al Al Al Al Al Al Al Al Al Al Al Al Al Al Al Al Al Al Al Al Al Al Al Al Al Al Al Al Al Al Al Al Al Al Al Al Al Al Al Al Al Al Al Al Al Al Al Al Al Ni Ni Ni Ni Ni Ni Ni Ni Ni Ni Ni Ni Ni Ni Ni Ni Ni Ni Ni Ni Ni Ni Ni Ni Ni Ni Ni Ni Ni Ni Ni Ni Ni Ni Ni Ni Ni Ni Ni Ni Ni Ni Ni Ni Ni Ni Ni Ni Ni Ni Ni Ni Ni Ni Ni Ni Ni Ni Ni Ni Ni Ni Ni Ni Ni Ni Ni Ni Ni Ni Cu", "lowest_form_A": [[2.02, 10.37, 0.31], [-0.0, 8.34, 27.45], [2.02, 6.4, 27.49], [4.05, 4.29, 0.31], [2.02, 2.27, 27.45], [4.05, 0.33, 27.49], [6.08, 10.37, 0.31], [4.05, 8.34, 27.45], [6.08, 6.4, 27.49], [2.02, 8.18, 1.28], [-0.0, 6.52, 1.34], [-0.0, 10.44, 26.16], [2.02, 12.04, 26.34], [4.05, 2.11, 1.28], [2.02, 0.44, 1.34], [2.02, 4.37, 26.16], [4.05, 5.97, 26.34], [6.08, 8.18, 1.28], [4.05, 6.52, 1.34], [4.05, 10.44, 26.16], [6.08, 12.04, 26.34], [0.0, 11.67, 2.29], [-0.0, 8.81, 2.75], [0.0, 6.26, 4.03], [2.02, 9.6, 5.05], [2.02, 6.89, 5.95], [0.0, 10.27, 6.92], [0.0, 7.57, 7.9], [2.02, 10.95, 8.8], [1.99, 8.18, 9.78], [-0.0, 11.67, 10.88], [-0.0, 8.88, 11.63], [2.03, 9.87, 13.58], [-0.0, 11.81, 13.62], [0.0, 7.84, 14.15], [2.02, 6.56, 16.12], [2.03, 9.41, 16.6], [2.02, 11.96, 17.86], [0.0, 8.63, 18.89], [-0.0, 11.34, 19.81], [2.02, 7.96, 20.77], [2.02, 10.66, 21.7], [-0.0, 7.29, 22.65], [-0.0, 10.02, 23.64], [2.02, 6.56, 24.74], [2.02, 9.34, 25.51], [2.02, 5.59, 2.29], [2.02, 2.74, 2.74], [2.02, 0.2, 4.01], [4.06, 3.53, 5.05], [4.05, 0.82, 5.95], [2.03, 4.19, 6.92], [2.02, 1.52, 7.85], [4.05, 4.87, 8.8], [4.08, 2.1, 9.78], [2.04, 5.57, 10.83], [2.02, 2.82, 11.66], [4.05, 3.79, 13.58], [1.98, 5.73, 13.59], [2.06, 1.76, 14.17], [4.05, 0.48, 16.12], [4.04, 3.33, 16.6], [4.05, 5.89, 17.86], [2.02, 2.56, 18.89], [2.02, 5.27, 19.81], [4.05, 1.89, 20.77], [4.05, 4.58, 21.7], [2.02, 1.21, 22.65], [2.02, 3.95, 23.64], [4.05, 0.49, 24.74], [4.05, 3.27, 25.51], [4.05, 11.66, 2.29], [4.05, 8.82, 2.74], [4.05, 6.27, 4.01], [6.08, 9.62, 5.06], [6.08, 6.9, 5.97], [4.04, 10.26, 6.92], [4.06, 7.59, 7.85], [6.07, 11.03, 8.89], [6.07, 8.22, 9.78], [4.03, 11.65, 10.83], [4.05, 8.9, 11.66], [6.07, 9.81, 13.62], [4.09, 11.8, 13.59], [4.01, 7.83, 14.17], [6.07, 6.56, 16.14], [6.07, 9.41, 16.62], [6.07, 11.96, 17.87], [4.05, 8.63, 18.9], [4.05, 11.35, 19.81], [6.07, 7.96, 20.77], [6.07, 10.66, 21.7], [4.05, 7.28, 22.65], [4.05, 10.02, 23.64], [6.07, 6.56, 24.74], [6.07, 9.34, 25.51], [2.02, 10.28, 2.74], [2.02, 7.67, 3.66], [-0.0, 10.91, 4.55], [0.0, 8.25, 5.45], [2.03, 11.63, 6.42], [2.01, 8.9, 7.43], [2.06, 6.22, 8.32], [0.0, 9.66, 9.29], [2.01, 10.16, 11.09], [2.04, 7.77, 12.29], [-0.0, 10.02, 15.13], [2.02, 11.69, 15.21], [0.0, 7.93, 16.59], [0.0, 10.56, 17.5], [2.02, 7.34, 18.38], [2.02, 9.98, 19.29], [-0.0, 6.61, 20.27], [-0.0, 9.32, 21.26], [-0.0, 12.01, 22.22], [2.02, 8.6, 23.16], [2.02, 11.38, 24.02], [-0.0, 8.03, 24.96], [4.05, 4.21, 2.74], [4.05, 1.6, 3.66], [2.02, 4.82, 4.54], [2.03, 2.18, 5.44], [4.04, 5.56, 6.42], [4.07, 2.82, 7.43], [4.02, 0.14, 8.32], [2.01, 3.57, 9.31], [2.04, 0.8, 10.17], [4.07, 4.09, 11.09], [4.03, 1.7, 12.29], [2.02, 0.07, 12.47], [2.01, 3.96, 15.13], [4.05, 5.61, 15.21], [2.03, 1.86, 16.59], [2.03, 4.49, 17.51], [4.05, 1.26, 18.38], [4.05, 3.91, 19.29], [2.02, 0.53, 20.27], [2.02, 3.24, 21.26], [2.02, 5.94, 22.22], [4.05, 2.53, 23.16], [4.05, 5.3, 24.02], [2.02, 1.96, 24.96], [6.07, 10.28, 2.75], [6.07, 7.68, 3.67], [4.05, 10.89, 4.54], [4.05, 8.26, 5.44], [6.08, 11.63, 6.48], [6.08, 8.94, 7.43], [6.08, 6.22, 8.38], [4.06, 9.64, 9.31], [4.04, 6.87, 10.17], [6.07, 10.17, 11.15], [6.07, 7.76, 12.28], [4.05, 6.15, 12.47], [4.06, 10.04, 15.13], [6.07, 11.69, 15.22], [4.05, 7.94, 16.59], [4.05, 10.56, 17.51], [6.08, 7.34, 18.39], [6.08, 9.99, 19.3], [4.05, 6.61, 20.27], [4.05, 9.32, 21.26], [4.05, 12.01, 22.22], [6.07, 8.6, 23.17], [6.07, 11.38, 24.02], [4.05, 8.04, 24.96], [-0.0, 6.31, 12.16]], "top_of_the_easiest_route_A": [[2.02, 10.37, 0.31], [0.0, 8.34, 27.45], [2.02, 6.4, 27.49], [4.05, 4.29, 0.31], [2.02, 2.27, 27.45], [4.05, 0.33, 27.49], [6.08, 10.37, 0.31], [4.05, 8.34, 27.45], [6.08, 6.4, 27.49], [2.02, 8.18, 1.28], [0.0, 6.52, 1.34], [0.0, 10.44, 26.16], [2.02, 12.04, 26.34], [4.05, 2.11, 1.28], [2.02, 0.44, 1.34], [2.02, 4.37, 26.16], [4.05, 5.97, 26.34], [6.08, 8.18, 1.28], [4.05, 6.52, 1.34], [4.05, 10.44, 26.16], [6.08, 12.04, 26.34], [0.01, 11.65, 2.28], [0.01, 8.8, 2.75], [0.01, 6.24, 4.01], [2.04, 9.58, 5.04], [2.05, 6.86, 5.95], [0.03, 10.24, 6.91], [0.04, 7.54, 7.84], [2.07, 10.91, 8.78], [2.08, 8.17, 9.78], [0.06, 11.64, 10.89], [0.07, 8.86, 11.64], [2.16, 9.89, 13.52], [0.06, 11.89, 13.64], [0.03, 7.77, 14.14], [2.11, 6.34, 16.29], [2.08, 9.4, 16.69], [2.0, 11.95, 17.88], [-0.16, 8.73, 18.86], [-0.07, 11.34, 19.79], [1.99, 7.99, 20.78], [2.0, 10.68, 21.71], [-0.02, 7.29, 22.65], [-0.02, 10.04, 23.65], [2.02, 6.58, 24.74], [2.02, 9.36, 25.51], [2.03, 5.57, 2.28], [2.03, 2.73, 2.75], [2.04, 0.17, 4.0], [4.07, 3.5, 5.03], [4.08, 0.78, 5.95], [2.06, 4.16, 6.91], [2.06, 1.47, 7.84], [4.1, 4.84, 8.77], [4.1, 2.1, 9.77], [2.08, 5.56, 10.91], [2.09, 2.76, 11.62], [4.07, 3.86, 13.46], [2.08, 5.76, 13.7], [2.13, 1.79, 14.19], [4.08, 0.36, 16.16], [4.22, 3.04, 16.03], [4.13, 6.06, 17.98], [1.94, 2.56, 18.96], [2.07, 5.25, 19.71], [4.01, 1.93, 20.74], [4.02, 4.58, 21.68], [1.99, 1.22, 22.66], [2.01, 3.97, 23.66], [4.03, 0.51, 24.74], [4.04, 3.27, 25.5], [4.06, 11.65, 2.28], [4.06, 8.8, 2.75], [4.06, 6.25, 4.0], [6.09, 9.58, 5.04], [6.1, 6.86, 5.95], [4.08, 10.24, 6.91], [4.09, 7.54, 7.84], [6.12, 10.91, 8.79], [6.13, 8.17, 9.78], [4.1, 11.63, 10.88], [4.11, 8.84, 11.63], [6.15, 9.86, 13.61], [4.12, 11.81, 13.63], [4.1, 7.84, 14.2], [6.13, 6.7, 16.15], [6.18, 9.45, 16.68], [6.06, 11.99, 17.93], [4.02, 8.66, 18.95], [4.0, 11.38, 19.84], [6.04, 7.98, 20.81], [6.04, 10.7, 21.72], [4.03, 7.3, 22.69], [4.03, 10.05, 23.66], [6.06, 6.58, 24.74], [6.07, 9.36, 25.52], [2.03, 10.27, 2.74], [2.04, 7.65, 3.66], [0.02, 10.87, 4.53], [0.02, 8.22, 5.44], [2.05, 11.6, 6.41], [2.06, 8.88, 7.4], [2.07, 6.19, 8.36], [0.05, 9.6, 9.3], [0.05, 6.82, 10.16], [2.09, 10.16, 11.08], [2.08, 7.77, 12.33], [0.08, 6.13, 12.47], [2.02, 11.68, 15.22], [0.11, 7.87, 16.57], [1.98, 7.43, 18.41], [1.94, 10.0, 19.3], [-0.01, 6.65, 20.24], [-0.0, 9.32, 21.28], [-0.05, 12.01, 22.2], [2.0, 8.63, 23.16], [1.99, 11.4, 24.02], [-0.01, 8.04, 24.95], [4.06, 4.2, 2.74], [4.06, 1.57, 3.66], [2.04, 4.79, 4.53], [2.05, 2.15, 5.44], [4.08, 5.52, 6.4], [4.09, 2.81, 7.39], [4.1, 0.11, 8.36], [2.08, 3.52, 9.3], [2.08, 0.74, 10.15], [4.11, 4.1, 11.06], [4.12, 1.7, 12.31], [2.09, 0.1, 12.47], [2.1, 3.97, 15.26], [4.19, 5.56, 15.29], [2.12, 1.85, 16.62], [3.38, 3.93, 17.89], [4.0, 1.27, 18.37], [5.99, 4.52, 17.4], [1.98, 0.54, 20.28], [1.96, 3.27, 21.31], [2.02, 5.94, 22.18], [4.02, 2.56, 23.13], [4.04, 5.31, 24.03], [2.01, 1.97, 24.96], [6.08, 10.27, 2.74], [6.09, 7.65, 3.66], [4.06, 10.87, 4.53], [4.07, 8.22, 5.44], [6.1, 11.6, 6.41], [6.11, 8.88, 7.4], [6.12, 6.19, 8.36], [4.1, 9.59, 9.3], [4.1, 6.81, 10.15], [6.13, 10.16, 11.1], [6.14, 7.8, 12.32], [4.1, 6.17, 12.48], [4.09, 10.04, 15.17], [6.15, 11.65, 15.26], [4.08, 7.98, 16.61], [4.11, 10.55, 17.57], [6.08, 7.4, 18.43], [6.03, 10.02, 19.39], [4.02, 6.68, 20.36], [4.03, 9.34, 21.3], [4.01, 12.03, 22.23], [6.06, 8.63, 23.19], [6.06, 11.41, 24.03], [4.04, 8.05, 24.97], [0.18, 9.99, 15.08]]}, "notes_on_the_results": {"doubts": ["For Cu in place of Ni, with one Ni vacancy, at the boundary: in this narrow cell it can travel through its periodic image, by a closed row of displaced atoms or by leaving a part of itself behind, which is no lone defect's route. Such forms, and the hops whose proposed paths do so, were set aside. ", "For Cu in place of Ni, with one Ni vacancy, at the boundary: its route along [11-4] passes a form with an atom on another element's site, and such routes weren't sought systematically."]}, "run_times": ["search for forms and paths on the learned potential PET-MAD, 2 runs (167 atoms): 1,277 to 2,647 s each on 16 vCPUs (AMD EPYC, Intel Xeon).", "r²SCAN relaxations of forms, paths and saddles in the DFT code, 14 runs (167 atoms): 11 to 87 s each on one H100.", "force constants on the learned potential PET-MAD, from which DFT's optimiser starts, 11 runs (167 atoms): 76 to 275 s each on 8 vCPUs (AMD EPYC, Intel Xeon).", "search for forms and paths on the learned potential PET-MAD, 10 runs (127 to 167 atoms): 3 to 274 s each on 8 vCPUs (AMD EPYC, Intel Xeon).", "r²SCAN single point, with a search for lower electronic states, in the DFT code, 14 runs (167 atoms): 45 to 72 s each on one H100.", "PBEsol stresses of the perfect crystal, for its lattice, in the DFT code (2 atoms): 5 s on 16 vCPUs (AMD EPYC).", "PBEsol single point, with a search for lower electronic states, in the DFT code, 7 runs (127 to 167 atoms): 18 to 35 s each on one H100.", "RPBE stresses of the perfect crystal, for its lattice, in the DFT code (2 atoms): 7 s on 16 vCPUs (AMD EPYC).", "RPBE single point, with a search for lower electronic states, in the DFT code, 8 runs (127 to 167 atoms): 18 to 32 s each on one H100.", "r²SCAN single point, with a search for lower electronic states, in the DFT code, 2 runs (128 to 168 atoms): 32 to 41 s each on one H200.", "PBEsol single point, with a search for lower electronic states, in the DFT code, 2 runs (128 to 168 atoms): 18 to 24 s each on one H200.", "RPBE single point, with a search for lower electronic states, in the DFT code (168 atoms): 26 s on one H200.", "r²SCAN relaxations of forms, paths and saddles in the DFT code, 5 runs (127 atoms): 175 to 662 s each on 8 vCPUs (AMD EPYC, Intel Xeon).", "r²SCAN single point, with a search for lower electronic states, in the DFT code, 6 runs (127 atoms): 196 to 388 s each on 16 vCPUs (AMD EPYC, AMD EPYC 9755, Intel Xeon 6975P-C)."]}